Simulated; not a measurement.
{"formula": "NaBa4Sb3O12", "space_group": "Im-3m", "property": "electric field gradients and quadrupole couplings", "method": {"name": "r²SCAN", "program": "dft", "known_error": "In our tests on 74 crystals, 83 quadrupole couplings of various elements lay typically 10% from the measured ones, and within 25% four times in five, though small ones can be far off."}, "notes": ["The gradients are for atoms at rest. Vzz is the tensor's principal value of largest size. A coupling is the size of eQVzz/h, for the isotope's tabulated quadrupole moment Q (Stone, IAEA, INDC(NDS)-0833, 2021). A site's number counts its element's sites in the structure's order.", "Spin–orbit coupling is left out, which can move the gradients at and beside Sb. In our tests it moved some heavy elements' by next to nothing, and Bi's in Bi₂Se₃ by over half.", "The remaining notes are on the crystal's structure and ground state.", "The gap in r²SCAN is typically 20 to 30% too narrow, by our tests."], "values": {"sites": {"Na": {"Vzz_1e21_V_per_m2": 0.0}, "Ba": {"Vzz_1e21_V_per_m2": -0.8, "asymmetry": 0.0, "isotope": "137Ba", "quadrupole_coupling_size_MHz": 4.55, "highest_NQR_line_MHz": 2.28}, "Sb": {"Vzz_1e21_V_per_m2": -33.0, "asymmetry": 0.0, "Vzz_axis": "along ⟨100⟩ (towards a neighbouring O)", "isotope": "121Sb", "quadrupole_coupling_size_MHz": 433, "highest_NQR_line_MHz": 130}, "O1": {"Vzz_1e21_V_per_m2": 11.7, "asymmetry": 0.0, "isotope": "17O", "quadrupole_coupling_size_MHz": 7.23, "highest_NQR_line_MHz": 2.17}, "O2": {"Vzz_1e21_V_per_m2": 11.0, "asymmetry": 0.0, "isotope": "17O", "quadrupole_coupling_size_MHz": 6.81, "highest_NQR_line_MHz": 2.04}}}, "structure": {"cell": {"a": 8.3}, "sites": [["Na", "2a", 0, 0, 0], ["Ba", "8c", 0.25, 0.25, 0.25], ["Sb", "6b", 0, 0.5, 0.5], ["O", "12d", 0.25, 0, 0.5], ["O", "12e", 0.2724, 0, 0]], "relaxed_in": "r²SCAN", "starting_structure": "a measured one from the Crystallography Open Database"}, "ground_state": {"method": "r²SCAN", "program": "dft", "energy_above_hull_meV_per_atom": 0, "magnetic_order": "none"}, "notes_on_the_results": {"notes": ["Among the atoms of Sb, Vzz lies along 3 different directions.", "By Löwdin's projections, Sb's p orbital along the axis of Vzz holds 0.60 electrons, and the two across it 0.59 each on average. These counts move charge from anions to cations, so they compare only between sites with like neighbours, and to about 0.03 electron. In our tests an imbalance of under 0.2 electron followed the gradient poorly."]}, "run_times": {"this_property": ["r²SCAN single point with electric field gradients (20 atoms, 6×6×6 k-mesh): 12 s on 4 vCPUs (AMD EPYC).", "r²SCAN single point (20 atoms, 6×6×6 k-mesh): 16 s on 4 vCPUs (AMD EPYC).", "Together these used 1.9 vCPU-minutes."]}}